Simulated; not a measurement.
{"material": "amorphous Ge₅₉Ti₄₁ oxide", "family": "optical oxide films and glasses", "design": {"base": "Ti", "second": "Ge", "second_percent": 59, "third": null, "third_percent": 0, "fourth": null, "fourth_percent": 0}, "nominal_atomic_percent": {"Ge": 19.67, "O": 66.67, "Ti": 13.67}, "method": "One cell of this glass, which learned potentials quenched from the melt and DFT then relaxed. One cell's values scatter about the glass's. Springs kept the hot anions from pairing. So fast a quench leaves more disorder than a real glass has, and the composition may really crystallise or unmix. VASP then calculated the cells in r²SCAN+rVV10 at one k-point, without spin. A cell counts as relaxed if no force is over 0.15 eV/Å. A learned potential proposes how the ions follow a strain or a field, and directions in which it slides are pinned. That can leave one cell's modulus a fifth too high. The moduli are Voigt's averages, an upper bound. Neighbours are counted within 1.32 times the cation's usual distance to its three nearest anions, and their means are over the cations. The mean bond length averages each kind of bond's median. The formation energy is from the elements' crystals and molecules, whose runs had their own cutoff and k-meshes, with no correction. The electrons' responses are plain r²SCAN's. The spectrum is of independent electrons on a finer mesh, with the empty bands raised by HSE06's shift. Tauc's line is fitted where α is 30,000 to 200,000 per cm, and no gap is given where it ends well below the cells' lowest transitions. The index is at 633 nm, from ε∞ in a finite field, with that spectrum's dispersion.", "check_against_measurements": {"summary": "Against measurements on dense films and bulk glasses of oxides and oxynitrides, this method's mean error, and its root-mean-square error in a change, were: density 1% low and 5% (45 cases); Young's modulus 18% low and 21% (29 cases); index 1% high and 3% (34 cases); dielectric constant κ 3% low and 37% (76 cases); Tauc gap 13% low and 23% (31 cases, and 1 with no value). Over amorphous materials of all sorts, they were 1% high and 2% for 50 bond lengths, and 1% high and 13% for 53 coordination numbers. No formation energy or thermal conductivity was compared.", "properties": {"density": {"bar": "met", "least_change_taken_as_resolved": "12%"}, "Young's modulus": {"bar": "missed, with an error in a change of 21% (23% among films), against a bar of 11% and 64% for predicting no change", "least_change_taken_as_resolved": "26%"}, "refractive index": {"bar": "missed, with an error in a change of 4.1% among films, against a bar of 3.5% and 19% for predicting no change", "least_change_taken_as_resolved": "7%"}, "dielectric constant κ": {"bar": "missed, with an error in a change of 37% (45% among films), against a bar of 15% and 90% for predicting no change", "least_change_taken_as_resolved": "57%"}, "Tauc gap": {"bar": "missed, with an error in a change of 23%, against a bar of 9% and 39% for predicting no change", "least_change_taken_as_resolved": "26%"}, "mean bond length": {"bar": "missed, with an error in a change of 2.7% among films, against a bar of 2% and 22% for predicting no change", "least_change_taken_as_resolved": "4%"}, "mean coordination number": {"bar": "missed, with an error in a change of 13% (15% among films), against a bar of 10% and 69% for predicting no change", "least_change_taken_as_resolved": "17%"}}}, "atoms_in_the_cell": {"Ge": 20, "O": 68, "Ti": 14}, "density_g_per_cm3": 3.99, "youngs_modulus_gpa": 79.764, "mean_coordination": 4.735, "mean_bond_length_angstrom": 1.834, "formation_energy_ev_per_atom": -2.347, "static_dielectric_constant": 11.658, "refractive_index": 1.956, "tauc_gap_ev": 4.422, "bulk_modulus_gpa": 62.568, "shear_modulus_gpa": 30.976, "electronic_dielectric_constant": 3.68, "hse06_gap_between_levels_at_gamma_ev": 4.222, "failures": [], "structure_from_the_learned_potential": {"cubic_cell_side_angstrom": 11.052, "positions_angstrom": {"Ge": [[0.274, 8.236, 8.611], [2.294, 3.407, 0.094], [0.774, 1.243, 6.132], [7.263, 5.833, 10.323], [9.852, 5.385, 2.677], [5.186, 4.101, 0.831], [0.63, 9.641, 1.207], [8.294, 9.58, 6.093], [5.156, 7.655, 8.911], [9.425, 3.581, 10.789], [2.391, 8.675, 3.44], [1.62, 9.185, 6.349], [10.556, 10.142, 4.045], [4.248, 7.355, 5.876], [4.924, 10.67, 10.357], [7.291, 9.935, 3.194], [9.485, 3.118, 7.811], [5.419, 3.948, 3.813], [8.826, 8.836, 9.084], [2.457, 6.361, 10.194]], "O": [[5.836, 5.599, 0.265], [6.358, 0.504, 9.91], [10.362, 9.756, 8.934], [1.22, 10.535, 10.876], [9.547, 4.443, 4.143], [6.038, 2.348, 3.324], [0.056, 2.609, 3.213], [3.596, 0.249, 9.409], [5.649, 1.708, 6.345], [8.711, 6.706, 2.732], [2.912, 7.003, 3.519], [7.294, 8.899, 4.785], [0.9, 8.932, 4.409], [10.617, 0.727, 4.839], [7.191, 0.053, 1.691], [9.859, 4.312, 1.23], [8.289, 2.005, 8.411], [7.993, 9.025, 10.611], [9.74, 7.344, 8.797], [1.179, 1.471, 7.896], [5.997, 10.985, 3.892], [2.878, 6.093, 0.792], [8.591, 1.677, 3.251], [1.673, 2.146, 10.147], [6.802, 5.012, 3.933], [6.715, 6.825, 9.012], [6.976, 8.411, 2.323], [8.705, 2.023, 0.176], [1.818, 2.426, 5.305], [8.504, 6.548, 0.21], [9.032, 4.649, 7.184], [7.948, 2.888, 5.357], [4.373, 3.745, 5.2], [1.85, 4.669, 9.878], [7.928, 0.214, 5.768], [3.11, 8.652, 5.516], [1.753, 9.665, 8.215], [8.073, 6.613, 5.439], [0.772, 7.771, 6.968], [3.549, 9.972, 3.339], [7.974, 4.249, 9.953], [1.888, 8.56, 1.735], [3.323, 3.411, 7.557], [3.867, 6.499, 9.192], [1.082, 4.332, 7.103], [10.345, 2.405, 6.425], [0.384, 6.106, 2.538], [10.462, 3.427, 9.326], [5.06, 8.096, 7.244], [9.957, 9.407, 5.656], [6.412, 2.852, 0.674], [5.354, 7.093, 4.584], [3.15, 1.63, 2.877], [3.258, 5.968, 6.277], [1.754, 10.863, 5.893], [2.105, 4.554, 4.05], [4.546, 11.007, 0.976], [3.997, 3.321, 10.916], [4.494, 4.478, 2.409], [5.02, 8.945, 10.07], [7.776, 9.235, 7.717], [5.741, 3.033, 8.861], [9.068, 9.866, 3.065], [1.224, 7.525, 9.938], [0.387, 10.725, 2.555], [10.291, 8.622, 0.901], [6.325, 4.634, 6.701], [1.799, 3.808, 1.678]], "Ti": [[7.107, 7.032, 3.997], [1.797, 2.771, 3.414], [2.135, 5.748, 2.47], [4.392, 0.325, 2.731], [6.832, 1.401, 5.04], [1.818, 0.136, 9.325], [1.682, 3.293, 8.403], [7.898, 4.819, 5.764], [9.705, 2.513, 4.422], [2.565, 4.366, 5.893], [7.574, 1.734, 1.762], [5.206, 3.284, 7.121], [7.02, 2.167, 9.734], [8.574, 8.141, 1.103]]}}, "structure_relaxed_by_dft": {"cubic_cell_side_angstrom": 11.014, "positions_angstrom": {"Ge": [[0.28, 8.231, 8.585], [2.284, 3.387, 0.094], [0.777, 1.23, 6.103], [7.269, 5.823, 10.287], [9.827, 5.364, 2.683], [5.164, 4.107, 0.819], [0.654, 9.589, 1.195], [8.254, 9.546, 6.096], [5.157, 7.621, 8.863], [9.407, 3.547, 10.759], [2.415, 8.634, 3.445], [1.592, 9.141, 6.302], [10.511, 10.09, 4.017], [4.24, 7.325, 5.842], [4.899, 10.631, 10.296], [7.24, 9.898, 3.195], [9.451, 3.112, 7.778], [5.394, 3.951, 3.805], [8.788, 8.821, 9.086], [2.471, 6.345, 10.148]], "O": [[5.829, 5.602, 0.256], [6.345, 0.498, 9.873], [10.312, 9.756, 8.92], [1.257, 10.475, 10.831], [9.519, 4.433, 4.156], [6.022, 2.344, 3.331], [0.05, 2.601, 3.208], [3.591, 0.254, 9.316], [5.613, 1.703, 6.368], [8.695, 6.697, 2.744], [2.935, 6.957, 3.518], [7.251, 8.869, 4.784], [0.895, 8.887, 4.392], [10.577, 0.712, 4.816], [7.115, 0.048, 1.689], [9.778, 4.252, 1.27], [8.253, 1.994, 8.368], [7.944, 9.001, 10.614], [9.708, 7.332, 8.793], [1.159, 1.462, 7.869], [5.961, 10.954, 3.911], [2.914, 6.043, 0.776], [8.564, 1.652, 3.235], [1.648, 2.124, 10.117], [6.803, 4.993, 3.905], [6.728, 6.813, 8.966], [6.923, 8.372, 2.324], [8.671, 1.985, 0.16], [1.827, 2.42, 5.284], [8.501, 6.525, 0.235], [9.006, 4.657, 7.171], [7.915, 2.883, 5.347], [4.349, 3.727, 5.19], [1.84, 4.652, 9.841], [7.905, 0.223, 5.754], [3.104, 8.624, 5.469], [1.723, 9.626, 8.172], [8.054, 6.61, 5.431], [0.765, 7.72, 6.941], [3.551, 9.953, 3.307], [7.967, 4.229, 9.916], [1.9, 8.494, 1.738], [3.295, 3.396, 7.541], [3.873, 6.447, 9.126], [1.058, 4.318, 7.072], [10.306, 2.405, 6.386], [0.391, 6.095, 2.505], [10.443, 3.405, 9.29], [5.062, 8.078, 7.197], [9.916, 9.368, 5.64], [6.402, 2.859, 0.676], [5.338, 7.041, 4.548], [3.167, 1.652, 2.845], [3.239, 5.952, 6.268], [1.772, 10.825, 5.857], [2.096, 4.538, 4.029], [4.498, 10.998, 0.939], [3.986, 3.286, 10.88], [4.464, 4.48, 2.401], [4.983, 8.9, 10.037], [7.727, 9.221, 7.721], [5.719, 3.069, 8.857], [9.023, 9.801, 3.031], [1.236, 7.514, 9.917], [0.383, 10.687, 2.53], [10.274, 8.58, 0.879], [6.285, 4.654, 6.679], [1.773, 3.799, 1.673]], "Ti": [[7.09, 7.014, 3.974], [1.791, 2.758, 3.396], [2.142, 5.736, 2.447], [4.396, 0.342, 2.698], [6.782, 1.403, 5.051], [1.81, 0.142, 9.281], [1.652, 3.286, 8.379], [7.869, 4.828, 5.758], [9.661, 2.499, 4.415], [2.539, 4.358, 5.866], [7.545, 1.724, 1.757], [5.176, 3.293, 7.118], [6.997, 2.163, 9.696], [8.555, 8.127, 1.13]]}}, "run_times": ["melt and quench on the learned potential PET-MAD-S 1.6 (with VASP's single points, to correct its pressure), 6 runs (99 to 102 atoms): 7,700 to 10,355 s each on 4 vCPUs (AMD EPYC).", "r²SCAN+rVV10 relaxation in VASP, 6 runs (99 to 102 atoms): 899 to 3,751 s each on 16 vCPUs (AMD EPYC, Intel Xeon).", "r²SCAN response to a field in VASP, 4 runs (102 atoms): 1,910 to 3,862 s each on 16 vCPUs (AMD EPYC).", "r²SCAN+rVV10 force constants in VASP, 4 runs (102 atoms): 1,395 to 1,900 s each on 16 vCPUs (AMD EPYC).", "r²SCAN+rVV10 elastic constants in VASP, 6 runs (99 to 102 atoms): 1,577 to 3,533 s each on 16 vCPUs (AMD EPYC, Intel Xeon).", "HSE06 levels in VASP, 4 runs (102 atoms): 337 to 503 s each on 16 vCPUs (AMD EPYC, Intel Xeon).", "r²SCAN optical spectrum in VASP, 4 runs (102 atoms): 819 to 1,190 s each on 16 vCPUs (AMD EPYC)."]}